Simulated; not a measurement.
{"material": "bilayer YCBr", "family": "bilayers of layered halides, oxides and other crystals", "design": {"layer": "YCBr"}, "joint": "bilayer YCBr", "method": "Two layers in vacuum, at 0 K, with their atoms and lattice relaxed in r²SCAN+rVV10 (PAW, 500 eV, and 700 eV for the lattice). They are also pressed up to 1.2 Å closer and relaxed again, and the lower minimum is kept. Stiffnesses are those between the layers' centres of mass, with each plane of atoms free to move as a whole, and that for shear is the mean of two directions. The parted layers keep the joint's lattice. Where a crystal has two unlike gaps that alternate, only one is calculated. Band gaps are found on a k-mesh, where any spin–orbit shift is r²SCAN's, and any shift to HSE06 is interpolated from a mesh that may be coarser. Energies and forces have no spin–orbit coupling or dipole correction. No other stacking, magnetic order or charge-density wave is sought.", "check_against_measurements": {"summary": "The gap was compared with those of 43 bulk crystals (Crystallography Open Database), 36 of them with halogens outermost. On the 40 that gave a value it was 0.02 Å too wide on average, and 0.11 Å off in a change between two of them, against 1.0 Å for predicting none. Only three had gaps under 2 Å, which came out about 0.16 Å too narrow, and without them the error is 0.09 Å against 0.46. All but one had at most 8 atoms in a layer's cell, as only half of the list does. The comparison leaves out hydroxides, which are unchecked, and five layers with pnictogens outermost that had been compared earlier, one of which was 1.1 Å wider than its bulk crystal. The stiffnesses were compared with 13 crystals' each, nearly all from a bulk crystal's elastic constants or vibrations, which needn't be a bilayer's. A change in the shear stiffness was off by a factor of 2.3, against 2.7 for predicting none, and one in the normal stiffness by a factor of 2.6, which is no better than predicting none. Without that same pnictogen the factors are 1.5 and 1.9. The work of separation is unchecked.", "properties": {"gap between the layers": {"bar": "met", "least_change_taken_as_resolved": "0.35 Å"}}, "failed": {"normal stiffness": "an error in a change of 0.96 in the logarithm, against a bar of 0.25 and 0.88 for predicting no change"}}, "caution": "Some of these results are doubtful; see the notes after them.", "start": "The layers began as they lie in a library's structure of the crystal, in space group 12, which a learned potential had relaxed. Their gap began at 3.35 Å. Once relaxed, they were pressed 1.2 Å closer and relaxed again, which led to the same energy, within 0.002 J/m².", "spins": "The calculation has no spin polarisation, since parallel spins didn't lower the energy of one layer, as it began, by over 5 meV a cell.", "k_mesh": [16, 16], "values": {"normal_stiffness_GPa_per_nm": 41.5, "breathing_mode_per_cm": 22.6, "breathing_mode_share_of_rigid_motion": 0.99, "shear_stiffness_GPa_per_nm": 10.6, "shear_modes_per_cm": [10.8, 12.0], "gap_between_outermost_nuclei_angstrom": 3.156, "nearest_atoms": "Br–Br", "nearest_distance_angstrom": 3.87, "work_of_separation_J_per_m2": 0.226, "rigid_pull_angstrom_and_J_per_m2": [[-0.3605, 0.0439], [-0.1805, 0.0091], [-0.0005, 0.0], [0.1795, 0.0061], [0.3595, 0.0205], [0.5395, 0.0385], [0.7195, 0.0574], [0.8995, 0.0757], [1.0795, 0.0926]], "one_layer_as_it_lies_in_the_joint": {"method": "r²SCAN+rVV10 without spin–orbit coupling", "band_gap_eV": 0}, "bilayer": {"method": "r²SCAN+rVV10 without spin–orbit coupling", "band_gap_eV": 0}}, "structure_before_relaxing": {"lattice_angstrom": [[3.7888, 0.0, 0.0], [-1.8944, 3.4936, 0.0], [0.0, 0.0, 32.4]], "symbols": ["Y", "C", "Br", "Y", "C", "Br", "Y", "C", "Br", "Y", "C", "Br"], "positions_angstrom": [[1.894, 0.763, 9.736], [0.0, 2.201, 10.813], [1.894, 3.171, 7.859], [1.894, 2.542, 12.648], [0.0, 1.104, 11.571], [1.894, 0.135, 14.526], [1.894, 2.416, 19.752], [1.894, 0.36, 20.829], [0.0, 1.33, 17.874], [0.0, 0.701, 22.664], [0.0, 2.757, 21.587], [1.894, 1.787, 24.541]], "layer": [0, 0, 0, 0, 0, 0, 1, 1, 1, 1, 1, 1]}, "structure": {"lattice_angstrom": [[3.7699, 0.0008, 0.0], [-1.8842, 3.4829, 0.0], [0.0, 0.0, 32.4]], "symbols": ["Y", "C", "Br", "Y", "C", "Br", "Y", "C", "Br", "Y", "C", "Br"], "positions_angstrom": [[1.887, 0.756, 9.839], [0.001, 2.182, 10.917], [1.887, 3.143, 7.965], [1.885, 2.515, 12.75], [0.001, 1.088, 11.672], [1.885, 0.129, 14.622], [1.886, 2.429, 19.65], [1.885, 0.372, 20.728], [0.0, 1.332, 17.778], [-0.001, 0.705, 22.562], [0.0, 2.761, 21.483], [1.884, 1.801, 24.436]], "layer": [0, 0, 0, 0, 0, 0, 1, 1, 1, 1, 1, 1]}, "notes_on_the_results": {"warnings": ["The lack of a band gap may be false. Many crystals with a partly filled d shell owe theirs to opposed spins, ordered orbitals or a distortion, and none of those was sought."]}, "run_times": ["r²SCAN+rVV10 single points (6 atoms): 17 s on 4 vCPUs (AMD EPYC).", "r²SCAN+rVV10 single points (6 atoms): 35 s on 16 vCPUs (AMD EPYC).", "r²SCAN+rVV10 relaxation of the lattice in the DFT code, 2 runs (12 atoms): 133 to 357 s each on 16 vCPUs (AMD EPYC).", "r²SCAN+rVV10 relaxation (12 atoms): 51 s on 16 vCPUs (AMD EPYC).", "r²SCAN+rVV10 relaxation, 2 runs (6 atoms): 146 to 147 s each on 4 vCPUs (Intel Xeon).", "r²SCAN+rVV10 single points, 7 runs (12 atoms): 158 to 594 s each on 16 vCPUs (AMD EPYC, Intel Xeon).", "r²SCAN+rVV10 band edges, 2 runs (6 to 12 atoms): 15 to 17 s each on 16 vCPUs (AMD EPYC)."]}